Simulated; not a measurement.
{"formula": "Ca2InGa6", "space_group": "P-3m1", "property": "electric field gradients and quadrupole couplings", "method": {"name": "r²SCAN", "program": "dft", "known_error": "In our tests on 74 crystals, 83 quadrupole couplings of various elements lay typically 10% from the measured ones, and within 25% four times in five, though small ones can be far off."}, "notes": ["The gradients are for atoms at rest. Vzz is the tensor's principal value of largest size. A coupling is the size of eQVzz/h, for the isotope's tabulated quadrupole moment Q (Stone, IAEA, INDC(NDS)-0833, 2021).", "Spin–orbit coupling is left out, which can move the gradients at and beside In. In our tests it moved some heavy elements' by next to nothing, and Bi's in Bi₂Se₃ by over half."], "caution": "Some of these results are doubtful; see the notes after them.", "values": {"sites": {"Ca": {"Vzz_1e21_V_per_m2": 0.33, "asymmetry": 0.0, "isotope": "43Ca", "quadrupole_coupling_size_MHz": 0.326, "highest_NQR_line_MHz": 0.07}, "In": {"Vzz_1e21_V_per_m2": -2.73, "asymmetry": 0.0, "isotope": "115In", "quadrupole_coupling_size_MHz": 51.0, "highest_NQR_line_MHz": 8.49}, "Ga": {"Vzz_1e21_V_per_m2": -4.13, "asymmetry": 0.97, "Vzz_axis": "at 41° to its shortest bond (to Ga)", "isotope": "69Ga", "quadrupole_coupling_size_MHz": 17.1, "highest_NQR_line_MHz": 9.79}}}, "structure": {"cell": {"a": 5.997, "c": 5.98}, "sites": [["Ca", "2d", "1/3", "2/3", 0.1391], ["In", "1a", 0, 0, 0], ["Ga", "6i", 0.1834, 0.8166, 0.6518]], "relaxed_in": "r²SCAN", "starting_structure": "a calculated one from the Alexandria database"}, "ground_state": {"method": "r²SCAN", "program": "dft", "energy_above_hull_meV_per_atom": 67, "magnetic_order": "none"}, "notes_on_the_results": {"notes": ["By Löwdin's projections, Ga's p orbital along the axis of Vzz holds 0.79 electrons, and the two across it 0.67 each on average. These counts move charge from anions to cations, so they compare only between sites with like neighbours, and to about 0.03 electron. In our tests an imbalance of under 0.2 electron followed the gradient poorly.", "At Ca and In, a coarser mesh of k-points may change the gradient by up to a quarter, or by 0.04 × 10²¹ V/m² where it is small.", "Where the asymmetry is near 1, Vzz's sign and axis say little."]}, "run_times": {"this_property": ["r²SCAN single point with electric field gradients, 2 runs (9 atoms): 9 s (1,188 k-points) and 20 s (2,688 k-points) on 16 vCPUs (AMD EPYC).", "r²SCAN single point (9 atoms, 576 k-points): 21 s on 4 vCPUs (AMD EPYC).", "Together these used 9.1 vCPU-minutes."]}}